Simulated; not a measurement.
{"what": "Modifying a surface, as before an etch: added O, on bare Au(111)", "coverage": "9 O atoms in the cell, which is 10.3 per nm², or 3/4 for each (1×1) cell of the unreconstructed face", "series": "The coverage changes, through 1, 3, 4, 6, 9, 12, 18 and 24 in the cell.", "method": "Plane-wave PAW DFT in our DFT code, with a smooth cutoff centred on 570 eV, a shifted 4×4 mesh, a dipole correction, and Gaussian smearing of 0.2 eV, extrapolated to zero. Slabs and gases were relaxed in r²SCAN+rVV10. RPBE and rev-vdW-DF2 are single points on the r²SCAN+rVV10 structures and lattice, and of those only rev-vdW-DF2 has dispersion. The cell keeps the untreated lattice, so a modified layer can be strained. Energies have no zero-point, thermal or spin–orbit terms, and none is a barrier. Each slab's energy had a search for lower electronic states, spin-polarised ones included. Each gas is the lowest of a few shapes, in each functional's own lowest spin, which needn't be the measured ground state.", "starting_surface": "Au₆₀, over 87.4 Å². The slab was cut from the bulk crystal, with 5 atomic layers. The lowest 2 are held at the bulk's places. It lacks any reconstruction that needs a larger cell or another number of atoms, which the real clean face can have.", "search": "Basin hopping with short anneals, on the learned potentials PET-MAD-XS and PET-MAD-S (1.6), which have no spin, tried 9,200 structures, with the added atoms on the surface, in its bonds and beneath it. From the lowest, 200 more were tried on another learned potential. The lowest structures on like materials and at a lower coverage (repeated at other sites) were also tried here, first on a learned potential. The surface's own atoms could move, but none was added or lost. A structure didn't count if a molecule had come off, if two like added atoms had bonded, if one lay among the held atoms, or if it stood over 6 Å above the starting top. DFT calculated 20 of them and relaxed 12, with PET-MAD-S choosing the optimiser's steps. DFT ranked them without spin, apart from the few that had a search for lower states. The lowest in this cell needn't be the real surface's form, nor one that it can reach.", "known_errors": "This kind's check against measurements passed for structures, and missed for energies and levels. In r²SCAN+rVV10, 25 bond lengths of adatoms on metals, Si and Ge were off by a mean 1.3% (0.03 Å), and the commonest site was right in all 30 layers, though for I on Ni(100) the lowest structure was a rebuilt one, and not the measured overlayer. It overbound H, O, Cl and I on metals by a mean 12% of the bond to the free atom (0.41 eV in 14 cases, against a mark of 8%), and by 28% in the four with a halogen. On those 14, rev-vdW-DF2 erred by 12% and RPBE by 5%. They take the lowest calculated coverage, which can be below the measured one. In r²SCAN+rVV10, eight changes of a work function, ionisation energy or electron affinity were off by a mean 38% (0.51 eV, against a mark of 25%), and 11 of 12 measured signs were right. The largest error was 87% (2.6 eV), for O on diamond, where the search found a rebuilt layer that the real surface needn't have. Against nine measured enthalpies of reactions among main-group gases, the bare electronic energies were off by a mean 2% (0.16 eV) in r²SCAN+rVV10, 8% in RPBE, 5% in rev-vdW-DF2 and 2% in HSE06. Against four of tungsten's fluorides, which also lack spin–orbit coupling, r²SCAN+rVV10 overbound by a mean 7% (0.9 eV). Removal energies haven't been checked against measurements, and aren't etch rates. They can jump by several eV between coverages, with how well the hole heals. Of about 1,600 whose remaining atoms another calculation also reached, a fifth were over 10% lower with the rest in its lowest known form. RPBE's removal energies can be far below the others'. In one test each on Si, TiN and HfO₂, relaxing the slabs in RPBE at its own volume raised them by 1, 5 and 19% (up to 0.65 eV), which closed under a fifth of that difference. A second search, twice as hard and from another seed, ended over 0.05 eV a cell above or below the first in 3 of 78 plain overlayers, and in 33 of 76 rebuilt layers. Those 33 differed by a median 3% of the mean reaction energy (0.04 eV), and four by over 10%. On the same structures and one k-point, VASP differed from our DFT code by a mean 0.7% in both 173 reaction energies (0.01 eV) and 100 removal energies (0.03 eV). Lower structures can still have been missed. A rebuilt layer's shift of levels depends on the structure that its search ended in, which all the methods share. In 76 such layers a second search moved it by a mean 22% (0.24 eV) in r²SCAN+rVV10, and by up to 2 eV, with a change of sign. It moved 78 plain overlayers' shifts by a mean 4%, and seven of those by 0.05 to 0.5 eV.", "lowest_structure_in_r²SCAN+rVV10": "Back bonds broken in the cell: 34. Added atoms that lie beneath a neighbour: 2. Atoms other than H, N, O, S and halogens that lie over 1.2 Å from the starting places that they best match: 10 Au (up to 2.5 Å; 4 lifted by over 1.5 Å, and at most 2.2). With so many moved, another matching of the atoms could give far fewer broken and new bonds. New bonds among the surface's own atoms: 4 Au–Au.", "reaction_energies_eV (negative is downhill)": [{"reaction": "1/2 O₂(g) → O(surface)", "mean_from_the_starting_surface": {"r²SCAN+rVV10": -0.18, "RPBE": 0.19, "rev-vdW-DF2": -0.17}, "methods_on_its_sign": "they disagree, though the two with dispersion agree", "mean_from_6_to_9_in_the_cell": {"r²SCAN+rVV10": -0.14, "RPBE": 0.07, "rev-vdW-DF2": -0.19}}, {"reaction": "O(g) → O(surface)", "mean_from_the_starting_surface": {"r²SCAN+rVV10": -3.01, "RPBE": -2.7, "rev-vdW-DF2": -3.25}, "methods_on_its_sign": "they agree"}, {"reaction": "H₂O(g) → O(surface) + H₂(g)", "mean_from_the_starting_surface": {"r²SCAN+rVV10": 2.31, "RPBE": 2.55, "rev-vdW-DF2": 2.25}, "methods_on_its_sign": "they agree"}], "taking_off_an_atom": {"about": "The energy to take one atom of the surface into the gas, alone or with ligands from within 5 Å. PET-MAD-S ranked up to 12 unlike atoms that have enough within that reach, mostly with only their own and the nearest others, and DFT relaxed what the easiest of those left behind. That had no further search, so each value is an upper bound on its reaction's energy in this cell. A lone atom was taken from a modified site. Bonds and moves are net changes, since a like atom can drop into the hole. Only these products were tried.", "from_this_surface": [{"leaves_as": "Au(g)", "its_unpaired_electrons_in_r²SCAN+rVV10": 1, "energy_eV": {"r²SCAN+rVV10": 4.05, "RPBE": 2.58, "rev-vdW-DF2": 3.55}, "methods_on_the_sign": "they agree", "bonds_cut": {"Au–Au": 3, "Au–O": 2}, "net_bonds_gained_by_the_rest": {"Au–Au": -3, "Au–O": 1}, "atoms_tried": 12, "largest_move_of_the_rest_Å": 1.33}, {"leaves_as": "AuO(g)", "its_unpaired_electrons_in_r²SCAN+rVV10": 1, "energy_eV": {"r²SCAN+rVV10": 4.86, "RPBE": 3.31, "rev-vdW-DF2": 4.45}, "methods_on_the_sign": "they agree", "bonds_cut": {"Au–Au": 2, "Au–O": 3}, "net_bonds_gained_by_the_rest": {"Au–Au": -1}, "its_ligands": "It had 1 of its 1 ligand already.", "atoms_tried": 12, "largest_move_of_the_rest_Å": 1.27}], "from_the_starting_surface": [{"leaves_as": "Au(g)", "its_unpaired_electrons_in_r²SCAN+rVV10": 1, "energy_eV": {"r²SCAN+rVV10": 4.62, "RPBE": 3.02, "rev-vdW-DF2": 4.09}, "methods_on_the_sign": "they agree", "bonds_cut": {"Au–Au": 9}, "atoms_tried": 1, "largest_move_of_the_rest_Å": 0.1}]}, "the_modified_layer": {"about": "All in r²SCAN+rVV10, as means over each group. For the surface's own atoms, two numbers are the values before and after the modification. Bonds are judged by distance. A back bond joins two of the starting surface's atoms, other than H and terminal groups, and counts as broken once it's 25% longer or another atom has gone into it. ICOHP (more negative for a stronger covalent bond, and not a bond energy) and the bond order ICOBI come from our DFT code's own, still provisional projection, and compare only between bonds of the same elements. Bader's charges are left out where their basins are in doubt. Löwdin's depend on the projection, and show only trends.", "added_atoms": [{"atoms": "7 O, bonded to 3 Au", "height_over_those_Å": 0.5, "Bader_charge_e": -0.84, "Löwdin_charge_e": -0.83, "O–Au": {"length_Å": 2.052, "range_Å": [1.99, 2.25], "ICOHP_eV": -2.92, "ICOBI": 0.4}}, {"atoms": "2 O, bonded to 3 Au, with at least one of those over 0.6 Å above it", "height_over_those_Å": 0.26, "Bader_charge_e": -0.86, "Löwdin_charge_e": -0.85, "O–Au": {"length_Å": 2.036, "range_Å": [1.99, 2.23], "ICOHP_eV": -3.05, "ICOBI": 0.4}}], "lowest_and_highest_added_atom_over_the_starting_top_Å": [-0.57, 2.75], "mean_distance_to_the_nearest_like_added_atom_Å": {"O": 2.95}, "the_surface's_atoms": [{"atoms": "5 Au, bonded to 1 O of the added atoms", "rise_Å": -0.1, "Bader_charge_e": [-0.01, 0.21], "change_of_Löwdin_charge_e": 0.21, "back_bonds_an_atom": {"before": 10.2, "kept": 7.8, "broken": 2.4, "new": {"Au": 1.0}}, "kept_back_bonds": {"to": "Au", "length_Å": [2.903, 2.953], "ICOHP_eV": [-0.67, -0.64], "ICOBI": [0.099, 0.101]}}, {"atoms": "4 Au, bonded to 2 O of the added atoms", "rise_Å": 0.22, "Bader_charge_e": [-0.03, 0.56], "change_of_Löwdin_charge_e": 0.52, "back_bonds_an_atom": {"before": 9.0, "kept": 4.8, "broken": 4.2, "new": {"Au": 0.2}}, "kept_back_bonds": {"to": "Au", "length_Å": [2.909, 3.028], "ICOHP_eV": [-0.66, -0.48], "ICOBI": [0.103, 0.074]}}, {"atoms": "3 lifted Au, bonded to 2 O of the added atoms", "rise_Å": 2.09, "Bader_charge_e": [-0.04, 0.54], "change_of_Löwdin_charge_e": 0.47, "back_bonds_an_atom": {"before": 9.0, "kept": 4.0, "broken": 5.0}, "kept_back_bonds": {"to": "Au", "length_Å": [2.899, 3.035], "ICOHP_eV": [-0.74, -0.32], "ICOBI": [0.122, 0.057]}}, {"atoms": "1 Au, bonded to 4 O of the added atoms", "rise_Å": 0.7, "Bader_charge_e": [-0.04, 1.15], "change_of_Löwdin_charge_e": 1.13, "back_bonds_an_atom": {"before": 9.0, "kept": 4.0, "broken": 5.0}, "kept_back_bonds": {"to": "Au", "length_Å": [2.911, 3.276], "ICOHP_eV": [-0.64, -0.1], "ICOBI": [0.099, 0.019]}}, {"atoms": "1 lifted Au, bonded to 4 O of the added atoms", "rise_Å": 1.63, "Bader_charge_e": [-0.04, 1.13], "change_of_Löwdin_charge_e": 1.11, "back_bonds_an_atom": {"before": 9.0, "kept": 5.0, "broken": 4.0}, "kept_back_bonds": {"to": "Au", "length_Å": [2.899, 3.237], "ICOHP_eV": [-0.74, -0.07], "ICOBI": [0.122, 0.019]}}], "broken_back_bonds_in_the_cell": 34}, "levels_eV": {"work_function_before_and_after": {"r²SCAN+rVV10": [5.27, 5.93], "RPBE": [4.99, 5.56], "rev-vdW-DF2": [5.44, 5.98]}, "its_change": {"r²SCAN+rVV10": 0.66, "RPBE": 0.57, "rev-vdW-DF2": 0.54}}, "other_structures": {"others_that_r²SCAN+rVV10_relaxed_to_within_0.01_to_0.2_eV_a_cell": 7}, "structure": {"about": "Relaxed in r²SCAN+rVV10, in Cartesian Å, and without its 36 deepest atoms.", "cell": [[10.044, 0.0, 0.0], [-5.022, 8.698, 0.0], [0.0, 0.0, 29.0]], "added": ["O -2.08 3.79 14.23", "O 5.13 6.49 13.44", "O 3.62 8.66 13.21", "O -2.42 8.23 13.04", "O 0.99 5.80 12.61", "O 1.15 1.63 12.61", "O 5.04 0.91 12.10", "O 3.53 3.04 11.30", "O 7.99 3.41 10.91"], "others": ["Au 6.57 5.14 13.72", "Au 8.19 1.87 13.67", "Au -0.59 4.79 13.32", "Au -4.43 8.41 13.11", "Au 3.09 1.30 12.18", "Au 0.46 7.64 12.07", "Au 2.24 4.49 11.76", "Au -0.29 2.55 11.50", "Au 6.47 2.19 11.45", "Au -2.16 6.79 11.39", "Au 3.15 7.60 11.39", "Au 5.22 5.66 11.35", "Au 0.82 7.22 9.25", "Au 3.29 5.82 9.25", "Au 0.86 4.30 9.23", "Au -1.72 8.61 9.23", "Au 5.85 7.26 9.17", "Au 0.80 1.40 9.17", "Au 3.32 2.79 9.10", "Au 5.78 4.34 9.07", "Au -1.63 5.73 9.05", "Au 5.79 1.37 8.98", "Au 8.34 0.04 8.98", "Au 8.35 2.88 8.84"]}, "run_times": ["r²SCAN+rVV10 relaxation of the starting surface in our DFT code, with other functionals' single points (60 atoms): 2,122 s on 16 vCPUs (Intel Xeon).", "r²SCAN+rVV10 relaxations of a gas in our DFT code, with other functionals' single points, 6 runs (1 to 3 atoms): 29 to 971 s each on 8 vCPUs (AMD EPYC, Intel Xeon).", "relaxations with the treatment undone, on the learned potential PET-MAD-S (1.6): 39 s on 32 vCPUs (Intel Xeon).", "r²SCAN+rVV10 relaxations of the surfaces that products leave behind, in our DFT code, with other functionals' single points, 2 runs (59 to 67 atoms): 1,053 to 9,310 s each on 32 vCPUs (AMD EPYC, Intel Xeon).", "basin hopping on the learned potentials PET-MAD-XS and PET-MAD-S (1.6), 2 runs (69 atoms): 839 to 1,117 s each on 16 vCPUs (Intel Xeon).", "random changes to structures, with no calculation: 5 s on 4 vCPUs (AMD EPYC).", "relaxations with a learned potential, and not DFT, 3 runs (69 atoms): 2 to 13 s each on one shared H100.", "r²SCAN+rVV10 relaxations of a coverage's candidates in our DFT code, with other functionals' single points (69 atoms): 14,385 s on 32 vCPUs (Intel Xeon)."]}